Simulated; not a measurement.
{"formula": "YMg2Au4Zn", "space_group": "R-3m", "property": "Bader charges", "method": {"name": "r²SCAN, with Bader's analysis of the density", "program": "our DFT code", "known_error": "In our tests on over 100 crystals, our DFT code's and VASP's mean charges of an element differed by 0.01 e in the median, and by about 0.3 e at most, in perchlorates, where our DFT code's match a calculation with all the electrons."}, "notes": ["Sites are numbered by element in the order of the structure's list, and are given only where an element's atoms differ by 0.05 e or more.", "A Bader charge is not an oxidation state: in a salt it's usually smaller, and in an alloy it also counts how the atoms share the space.", "Our own script averages the atoms' charges, and gives any maximum of the density on a bond between two like atoms of a non-metal or metalloid to those atoms.", "Electrons between the atoms, as in an electride, count as an atom's unless the density has a maximum there.", "The values leave out spin–orbit coupling."], "structure": {"cell": {"a": 4.547, "c": 25.28}, "sites": [["Y", "3a", 0, 0, 0], ["Mg", "6c", 0, 0, 0.2402], ["Au", "6c", 0, 0, 0.128], ["Au", "6c", 0, 0, 0.3941], ["Zn", "3b", 0, 0, 0.5]], "relaxed_in": "r²SCAN", "starting_structure": "a calculated one from the Alexandria database"}, "values": {"mean_charges_e": {"Y": 1.84, "Mg": 1.6, "Au": -1.38, "Zn": 0.48}, "charges_of_unlike_sites_e": {"Au1": -1.17, "Au2": -1.59}, "mean_basin_volumes_Å3": {"Y": 15.4, "Mg": 5.9, "Au": 27.8, "Zn": 12.5}}, "ground_state": {"method": "r²SCAN", "program": "our DFT code", "energy_above_hull_meV_per_atom": 65, "magnetic_order": "none"}, "run_times": {"this_property": ["Our DFT code, r²SCAN single point with Bader charges (8 atoms, 722 k-points): 51 s on 4 vCPUs (Intel Xeon)."]}}